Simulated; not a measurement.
{"formula": "YRh4Ge2", "space_group": "Pnma", "property": "electron–phonon coupling and superconductivity", "method": {"name": "Harmonic phonons and their coupling to the electrons by linear response in PBEsol, without spin–orbit coupling, and then the isotropic Eliashberg equations, with an assumed μ* of 0.13, the conventional value (arXiv:cond-mat/9604124), which we take at the phonons' root mean square energy", "program": "dft", "known_error": "In our tests on 33 superconductors, which were without spin–orbit coupling, it missed the measured transition temperatures by a factor of about two on average, and 19 values of λ that are inferred from experiment by a factor of 1.4."}, "notes": ["The mesh of phonons stands for a supercell 11 Å wide. The electrons' smearing of 0.4 eV, with which the phonons were calculated, can hide a weak charge-density wave. For the sums over the Fermi surface, the phonons and their coupling were interpolated onto a much denser mesh.", "A transition temperature of zero means that none was found down to 0.1 K.", "It's in PBEsol since the DFT code's linear response in r²SCAN, as we've set it up, could have outlasted the time that we give a run."], "caution": "Some of these results are doubtful; see the notes after them.", "values": {"electron_phonon_coupling_lambda": 0.27, "lambda_by_the_element_that_moves": {"Y": 0.04, "Rh": 0.17, "Ge": 0.06}, "three_lowest_branches_share_of_lambda_percent": 13, "most_strongly_coupled_share_of_the_zone_that_gives_half_of_lambda_percent": 44, "superconducting_temperature_K": 0.0, "superconducting_temperature_at_other_mu_star_K": {"0.10": 0, "0.16": 0}, "superconducting_temperature_anisotropic_K": 0.0, "sommerfeld_coefficient_with_phonon_enhancement_mJ_per_K2_per_mol_of_formula_units": 8.2, "states_of_both_spins_at_fermi_level_per_eV_per_atom": 0.39, "plasma_energy_eV": 2.0, "root_mean_square_fermi_speed_1e6_m_per_s": 0.24, "coupling_weighted_logarithmic_mean_phonon_energy_meV": 13, "coupling_weighted_root_mean_square_phonon_energy_meV": 16, "lambda_times_mean_square_phonon_energy_meV2": 72, "phonon_energy_below_which_half_of_lambda_lies_meV": 13, "highest_phonon_energy_meV": 35}, "structure": {"cell": {"a": 11.398, "b": 4.182, "c": 9.128}, "sites": [["Y", "4c", 0.1741, 0.25, 0.1503], ["Rh", "4c", 0.0021, 0.25, 0.8847], ["Rh", "4c", 0.1543, 0.25, 0.4963], ["Rh", "4c", 0.2308, 0.25, 0.8129], ["Rh", "4c", 0.4388, 0.25, 0.1719], ["Ge", "4c", 0.3617, 0.25, 0.4147], ["Ge", "4c", 0.4414, 0.25, 0.8818]], "relaxed_in": "r²SCAN", "starting_structure": "a calculated one from the Materials Project"}, "ground_state": {"method": "r²SCAN", "program": "dft", "energy_above_hull_meV_per_atom": 0, "magnetic_order": "none"}, "notes_on_the_results": {"notes": ["The values aren't for the structure given, but for the one to which it relaxes again in PBEsol, where its volume is 1.8% smaller.", "With an eighth of the points on the mesh for the Fermi surface, λ comes out within 1%. The full mesh's density of states is within 3% of the converged one. The phonons' own mesh wasn't refined. At q = (0, 0, 0.5), q = (0, 0.5, 0.5), q = (0.5, 0, 0), q = (0.5, 0, 0.5), q = (0.5, 0.5, 0) and q = (0.5, 0.5, 0.5) in the reciprocal axes of the cell that is given, where a distortion would double the primitive cell, the phonons are merely interpolated, so an instability there could be missed."]}, "run_times": {"this_property": ["PBEsol single point (28 atoms, 24 k-points): 29 s on 4 vCPUs (Intel Xeon).", "PBEsol single point (28 atoms, 216 k-points): 17 s on 16 vCPUs (Intel Xeon).", "PBEsol relaxation (28 atoms, 96 k-points, 6 steps): 37 s on 16 vCPUs (Intel Xeon).", "PBEsol DFPT electron–phonon coupling with its ground state, Boltzmann resistivity and Eliashberg equations (28 atoms, 108 k-points, 4-point q-mesh, 2,048-point fine k- and q-mesh): 3.0 h on 60 vCPUs (Intel Xeon).", "Together these used 179 vCPU-hours."]}}